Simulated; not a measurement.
{"formula": "GaPO4", "space_group": "P2_1", "property": "electric field gradients and quadrupole couplings", "method": {"name": "r²SCAN", "program": "dft", "known_error": "In our tests on 74 crystals, 83 quadrupole couplings of various elements lay typically 10% from the measured ones, and within 25% four times in five, though small ones can be far off."}, "notes": ["The gradients are for atoms at rest. Vzz is the tensor's principal value of largest size. A coupling is the size of eQVzz/h, for the isotope's tabulated quadrupole moment Q (Stone, IAEA, INDC(NDS)-0833, 2021). A site's number counts its element's sites in the structure's order.", "The remaining notes are on the crystal's structure and ground state.", "The gap in r²SCAN is typically 20 to 30% too narrow, by our tests."], "caution": "Some of these results are doubtful; see the notes after them.", "structure": {"cell": {"a": 4.901, "b": 8.32, "c": 5.043, "beta": 118.84}, "sites": [["Ga", "2a", 0.0583, 0, 0.3343], ["P", "2a", 0.2652, 0.6251, 0.316], ["O", "2a", 0.0722, 0.5022, 0.3836], ["O", "2a", 0.1271, 0.7916, 0.2869], ["O", "2a", 0.2591, 0.5747, 0.0204], ["O", "2a", 0.3951, 0.1273, 0.4309]], "relaxed_in": "r²SCAN", "starting_structure": "a calculated one from the Alexandria database"}, "values": {"sites": {"Ga": {"Vzz_1e21_V_per_m2": -1.12, "asymmetry": 0.99, "isotope": "69Ga", "quadrupole_coupling_size_MHz": 4.63, "highest_NQR_line_MHz": 2.67}, "P": {"Vzz_1e21_V_per_m2": 0.38, "asymmetry": 0.21}, "O1": {"Vzz_1e21_V_per_m2": 11.1, "asymmetry": 0.43, "isotope": "17O", "quadrupole_coupling_size_MHz": 6.88, "highest_NQR_line_MHz": 2.0}, "O2": {"Vzz_1e21_V_per_m2": 13.0, "asymmetry": 0.05, "isotope": "17O", "quadrupole_coupling_size_MHz": 8.05, "highest_NQR_line_MHz": 2.41}, "O3": {"Vzz_1e21_V_per_m2": 11.0, "asymmetry": 0.42, "isotope": "17O", "quadrupole_coupling_size_MHz": 6.82, "highest_NQR_line_MHz": 1.98}, "O4": {"Vzz_1e21_V_per_m2": 11.4, "asymmetry": 0.36, "isotope": "17O", "quadrupole_coupling_size_MHz": 7.03, "highest_NQR_line_MHz": 2.06}}}, "ground_state": {"method": "r²SCAN", "program": "dft", "energy_above_hull_meV_per_atom": 22, "magnetic_order": "none"}, "notes_on_the_results": {"notes": ["By Löwdin's projections, Ga's p orbital along the axis of Vzz holds 0.38 electrons, and the two across it 0.37 each on average. These counts move charge from anions to cations, so they compare only between sites with like neighbours, and to about 0.03 electron. In our tests an imbalance of under 0.2 electron followed the gradient poorly.", "Where the asymmetry is near 1, Vzz's sign and axis say little.", "The remaining notes are on the crystal's structure and ground state.", "The crystal lies 22 meV per atom above another structure of this formula, a measured one (COD 1518035) in space group P3_121."]}, "run_times": {"this_property": ["r²SCAN single point with electric field gradients (12 atoms, 256 k-points): 34 s on 4 vCPUs (Intel Xeon).", "r²SCAN single point (12 atoms, 256 k-points): 43 s on 4 vCPUs (Intel Xeon).", "Together these used 5.1 vCPU-minutes."]}}